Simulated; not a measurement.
{"formula": "K2NpCl7", "space_group": "C2/c", "property": "Mössbauer parameters", "of": {"nucleus": "237Np"}, "method": {"name": "r²SCAN", "program": "dft", "known_error": "In our tests its isomer shifts missed 6 measured ones by 6 mm/s on average, of a range of 92."}, "notes": ["The parameters are for atoms at rest. They are calculated with harder PAW data than usual. Velocities are for the γ ray of 59.54 keV. They are calculated without the U, on the structure and in the magnetic order that r²SCAN+U gave. The coupling is eQVzz, for the ground level's tabulated quadrupole moment Q of +3886 mb (Stone, IAEA, INDC(NDS)-0833, 2021).", "The isomer shift is against NpAl₂, from the density at the nucleus by a straight line that is fitted to the measured shifts of 6 sites. So few sites, of which only one is in a metal, make the known error itself unsure. The one of Np(VI) was missed by 16 mm/s when it was left out of the fit. We haven't compared this nucleus's calculated couplings with measured ones.", "Spin–orbit coupling is left out, which can move the gradients at and beside Np. In our tests it moved some heavy elements' by next to nothing, and Bi's in Bi₂Se₃ by over half.", "The gradients are those of the magnetic state, whose order, uneven filling of the orbitals or slight distortion can give a site a gradient or an asymmetry that the structure's symmetry forbids.", "The remaining notes are on the crystal's structure and ground state.", "The ground state's moments on neptunium are the spins alone, without the orbital moments that spin–orbit coupling brings. The real moments on neptunium, and their order, may be quite different, or they may vanish.", "r²SCAN+U can choose the wrong magnetic order, or give one to a crystal that really has none."], "caution": "The crystal's structure or ground state is in some doubt; see the notes after the results.", "values": {"sites": {"Np": {"isomer_shift_mm_per_s": -22, "quadrupole_coupling_mm_per_s": null}}}, "structure": {"cell": {"a": 16.767, "b": 8.417, "c": 11.563, "beta": 128.64}, "sites": [["K", "8f", 0.1985, 0.0623, 0.3007], ["Np", "4e", 0, 0.623, 0.25], ["Cl", "4e", 0, 0.9352, 0.25], ["Cl", "8f", 0.0825, 0.3462, 1.0209], ["Cl", "8f", 0.1217, 0.3655, 0.3672], ["Cl", "8f", 0.1663, 0.3039, 0.7815]], "relaxed_in": "r²SCAN+U (U = 1 eV on Np)", "starting_structure": "a calculated one from the Alexandria database"}, "ground_state": {"method": "r²SCAN+U", "program": "dft", "energy_above_hull_meV_per_atom": 119, "magnetic_order": "ferromagnetic", "kind_of_order_is_decided_in_this_method": false}, "notes_on_the_results": {"notes": ["At Np the calculation gives a quadrupole coupling eQVzz of −17.75 mm/s, from Vzz = −9.07 at 78° to its shortest bond (to Cl) and η = 0.75, with Vzz in 10²¹ V/m².", "No quadrupole coupling is given as a value, since the f shell may be partly filled, and this calculation can't be relied on for which of its orbitals are filled.", "No hyperfine field is given, since at Np it usually comes mostly from the 5f electrons' orbital moment, which needs spin–orbit coupling.", "The remaining notes are on the crystal's structure and ground state.", "Started from a learned potential's guess instead, DFT relaxes the crystal into another form, with space group C2/c and 30.46 Å³ per atom, which is 26 meV per atom lower, and which the energy above the hull doesn't count.", "The magnetic order is undecided, since the lowest states are too close to rank with confidence.", "The electrons with a U may settle in several states, and this is the lowest that a search found in this cell."]}, "run_times": {"this_property": ["r²SCAN single point (20 atoms, 18 k-points, spin-polarised): 2.2 min on 4 vCPUs (Intel Xeon).", "r²SCAN single point (20 atoms, 72 k-points, spin-polarised): 70 s on 16 vCPUs (Intel Xeon).", "r²SCAN single point with electric field gradients (20 atoms, 72 k-points, spin-polarised, 800 eV cutoff): 2.4 min on 16 vCPUs (Intel Xeon).", "Together these used 66 vCPU-minutes."]}}